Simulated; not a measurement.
{"formula": "KNaSi2O5", "space_group": "P2_1/c", "property": "large polarons", "method": {"name": "r²SCAN, by Fröhlich's model and Feynman's solution of it, from the band masses, the Born charges and the vibrations at Γ", "program": "dft", "known_error": "In our tests on six simple semiconductors and halides, the electrons' coupling lay within 20% of the value that follows from measurements in five (listed by Devreese, arXiv:cond-mat/0004497) and was half of it in CuCl (whose measured phonon we took from memory), and holes, edges of d or f bands and compounds of Pb, Bi or Po weren't tested."}, "notes": ["Masses are in electron masses, at the polar phonons' energy from each band edge, and α is the Fröhlich coupling. The model leaves out short-range forces, which can trap a carrier whatever its α.", "Here k is in the reciprocal vectors of the cell that is given.", "The remaining notes are on the crystal's structure and ground state.", "The gap in r²SCAN is typically 20 to 30% too narrow, by our tests."], "structure": {"cell": {"a": 4.842, "b": 13.576, "c": 7.419, "beta": 91.31}, "sites": [["K", "4e", 0.2001, 0.2009, 0.2868], ["Na", "4e", 0.277, 0.5939, 0.9749], ["Si", "4e", 0.1951, 0.0488, 0.7824], ["Si", "4e", 0.2983, 0.6305, 0.5138], ["O", "4e", 0.1297, 0.5694, 0.6683], ["O", "4e", 0.2197, 0.7416, 0.4913], ["O", "4e", 0.2495, 0.0743, 0.5793], ["O", "4e", 0.2518, 0.5695, 0.3213], ["O", "4e", 0.3731, 0.1146, 0.9305]], "relaxed_in": "r²SCAN", "starting_structure": "a measured one from the Crystallography Open Database"}, "values": {"electron_frohlich_coupling": 3.19, "electron_polaron_binding_meV": 169, "electron_polaron_mass_m_e": 0.96, "hole_frohlich_coupling": 10.8, "hole_polaron_binding_meV": null, "hole_polaron_mass_m_e": null, "mean_longitudinal_polar_phonon_meV": 50}, "ground_state": {"method": "r²SCAN", "program": "dft", "energy_above_hull_meV_per_atom": 0, "magnetic_order": "none"}, "notes_on_the_results": {"notes": ["ε∞ is 2.40 and ε₀ is 6.32, and 1/ε∞ − 1/ε₀, as a mean over directions, is 0.259. The longitudinal polar modes that screen most lie between 17 and 142 meV. One mean stands for them only roughly.", "Electrons, at Γ: the conductivity mass is 0.48, and α uses ⟨√m⟩² = 0.48. Summed over the polar modes, α is 3.19, and with a mean phonon of 50 meV the length √(ħ/2mω) is 12.5 Å. The polaron is bound by 169 meV, and its mass is 0.96.", "Holes, at Γ: the conductivity mass is 5.9, and α uses ⟨√m⟩² = 5.6. Summed over the polar modes, α is 10.84, and with a mean phonon of 51 meV the length √(ħ/2mω) is 3.7 Å. The polaron is bound by 779 meV, and its mass is 1300. With the band's anisotropy, the coupling adds to the polaron's mass, to first order, as α = 13.11 would in a round band. By direction and band, the masses run from about 2.3 to 11 or more, so one mass stands for them only roughly. The polaron's binding and mass count as no value, since so strongly coupled a carrier may well trap itself and hop, which a large polaron's model doesn't describe. Another valley at a point near k = (0.5, 0.44, 0), 0.06 eV further from the gap, is left out.", "Each band within 0.12 eV of an edge is calculated out to 0.4 Å⁻¹ from it, and interpolated smoothly between the calculated directions. The conductivity mass is from the carriers' mean squared speed in those bands, by Boltzmann's weights. Their kT is set to two fifths of the phonons' energy, so that a parabolic band's current would be carried at that energy.", "For the coupling and the range of masses, a band is taken as a parabola in each direction, which understates α and the polaron's mass where it flattens further out. Where it doesn't reach the phonons' energy, the parabola is fitted where it comes nearest to that, and is rough. In the coupling, a split-off band counts by its Boltzmann factor at 300 K, or is left out if it's over 0.04 eV away and flat in some direction. A polaron's mass is the conductivity mass times the factor that Feynman's whole solution gives for the ellipsoid that best fits its band."]}, "run_times": {"this_property": ["r²SCAN DFPT Γ-point phonons, permittivity and Born charges with their ground state (36 atoms, 20 k-points, further k-points of its own for the field's response): 6 s on one H100 GPU.", "r²SCAN single point with band energies, 4 runs (36 atoms, 20 k-points): from 5 s (bands at 5 k-points) to 17 s (bands at 105 k-points) on 16 vCPUs, summing to 43 s.", "Together these used 11 vCPU-minutes and 6 s of an H100."]}}